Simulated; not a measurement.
{"formula": "Ag2IrF8", "space_group": "C2/m", "property": "plasma frequency and Fermi velocity", "method": {"name": "r²SCAN+rVV10", "program": "The DFT code and BoltzTraP2 26.3.1", "known_error": "In our tests on 28 metals, its plasma frequencies missed the measured ones by 13% in the median and were mostly too high, most of all in the magnets Fe and FeSn, at 1.7 and 2.6 times the measured."}, "notes": ["BoltzTraP2 interpolated the bands from 1045 irreducible k-points. The sums over the Fermi surface are at 300 K, without spin–orbit coupling. The plasma frequency is Drude's, unscreened. All electrons are taken to have one mean free path λ, which isn't calculated. Correlations that make electrons heavier are left out.", "These are the figures of the magnetic order that is given, and can change much with that order.", "The remaining notes are on the crystal's structure and ground state.", "Without a U, r²SCAN+rVV10 can turn an insulating oxide or halide with moments into a metal.", "The magnetic orders were compared without spin–orbit coupling, which is strong on Ir, and can change which is lowest.", "r²SCAN+rVV10 can give a metal moments that are too large, or that the real one lacks, and can choose the wrong order."], "caution": "The crystal's structure or ground state is in some doubt; see the notes after the results.", "values": {"plasma_frequency_eV": 1.2, "rms_fermi_velocity_1e5_m_per_s": 1.27, "resistivity_times_mean_free_path_1e-16_ohm_m2": 55.3, "lowest_plasma_frequency_eV": 0.39, "highest_plasma_frequency_eV": 1.83, "resistivity_times_mean_free_path_along_best_axis_1e-16_ohm_m2": 24.7, "resistivity_times_mean_free_path_along_worst_axis_1e-16_ohm_m2": 323, "spin_polarisation_of_current_percent": -100}, "structure": {"cell": {"a": 9.27, "b": 7.58, "c": 4.416, "beta": 83.03}, "sites": [["Ag", "4i", 0.3634, 0, 0.2759], ["Ir", "2a", 0, 0, 0], ["F", "4i", 0.1242, 0, 0.3154], ["F", "4i", 0.3978, 0, 0.7649], ["F", "8j", 0.1213, 0.1795, 0.8133]], "relaxed_in": "r²SCAN+rVV10", "starting_structure": "a calculated one from the Alexandria database"}, "ground_state": {"method": "r²SCAN+rVV10", "program": "dft", "energy_above_hull_meV_per_atom": 42, "magnetic_order": "ferromagnetic", "kind_of_order_is_decided_in_this_method": false}, "notes_on_the_results": {"notes": ["The plasma frequency is 1.83 eV at 11° from c, 0.89 at 11° from the normal to the bc plane and 0.39 along b, with a root mean square of 1.20.", "The resistivity times λ is 24.7 × 10⁻¹⁶ Ω m² at 6° from c, 93.7 at 6° from the normal to the bc plane and 323 along b, with a harmonic mean of 55.3.", "The mean plasma frequency is 0.00 eV for the majority spin and 1.20 eV for the minority spin, which add in squares. In these sums the two spins have 0.00 and 0.48 states per eV and atom. With one relaxation time, the current's spin polarisation is 100%, in favour of the minority spin.", "The remaining notes are on the crystal's structure and ground state.", "The magnetic order is undecided, since the lowest states are too close to rank with confidence.", "Spin–orbit coupling takes the ground state's density of states at the Fermi level from 0.44 to 0.54 per eV per atom."]}, "run_times": {"this_property": ["r²SCAN+rVV10 single point with band energies, 6 runs (11 atoms, 640 k-points, spin-polarised): from 28 s (bands at 128 k-points) to 44 s (bands at 523 k-points) on 16 vCPUs (AMD EPYC), summing to 3.6 min.", "BoltzTraP2, band interpolation and Boltzmann transport, 3 runs (11 atoms, 7 bands): from 4 s (128 irreducible k-points) to 6 s (1,045 irreducible k-points) on 4 vCPUs, summing to 15 s.", "Together these used 59 vCPU-minutes."]}}